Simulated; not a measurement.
{"title": "A matched pair for the selective deposition of Mo: MoO₂(acac)₂, with SiMe₃(NMe₂) as the inhibitor, on TiN(100) and on Al₂O₃", "precursor": "MoO₂(acac)₂ [bis(acetylacetonato)dioxomolybdenum]", "inhibitor": "SiMe₃(NMe₂) [(dimethylamino)trimethylsilane]", "co-reactant": "H₂ [hydrogen]", "series": ["Selective deposition: each precursor, after SiMe₃(NMe₂) [(dimethylamino)trimethylsilane], on two surfaces. The first is bare TiN(100), and the second is amorphous Al₂O₃ with 7.2 OH per nm²", "Selective deposition: MoO₂(acac)₂ [bis(acetylacetonato)dioxomolybdenum], after each inhibitor, on two surfaces. The first is bare TiN(100), and the second is amorphous Al₂O₃ with 7.2 OH per nm²"], "method": "Plane-wave PAW DFT, on periodic slabs. Learned potentials quenched any glass and proposed the poses and paths, and r²SCAN+rVV10 refined the lowest, so it gives the structures, bond lengths and charges. The other functionals' energies are single points on those structures, with hybrids only where the slab has a gap. A lower pose or path may exist, and only a few sorts of first reaction were searched. On a layer those were up to three sorts at what is left of the surface, and one attack on the inhibitor.", "known_errors": "Such calculations failed our test of whether they predict a measured selectivity. A kinetic rule, which we fixed beforehand, turned their energies into a call of growth on one surface, on the other, or with no selectivity. It was right for 22 of 50 published cases (44%), where always saying “no selectivity” is right for 25. Of the 25 selective cases it got 6 and had 3 backwards, and it called 9 of the other 25 selective. Where all the functionals agreed it was right for 19 of 38. On 24 further cases it got 11, as does that same guess. This tests the slabs, the energies and that rule together, and says nothing of any one energy's accuracy. The simpler comparisons of rates that are given here weren't tested themselves, and neither they nor the methods' agreement should be read as a forecast of whether or where a film grows. Each surface is one small, ideal patch, which is taken to stay as it is. A rate is that of the most reactive site that was found, however scarce, so a face with few such sites can seem as reactive as one with many. Steps, grain boundaries, dirt, later reactions, the precursor's decomposition in the gas and the growth of nuclei are left out, so a ratio of first steps' rates isn't a film's selectivity. This method's transition states missed our check against measurements: r²SCAN+rVV10 put 18 of 19, mostly of small molecules on silicon and metals, lower against the gas than experiments do, and was off by 0.38 eV on average (76% of their mean size, or 3.7 decades in a rate at 250 °C), and rev-vdW-DF2 by 0.30 eV (59%). A second check judged r²SCAN+rVV10's mean errors by pass marks that we fixed beforehand. Its measurements are mostly of small molecules, and its desorptions mostly of weakly bound ones, near 200 K. The 55 free-energy barriers to desorption from metals were 22% off, mostly too high, which passes, but is no better than guessing one value for all (rev-vdW-DF2 was 30% off, mostly too low, and misses). Without Au and Ag r²SCAN+rVV10's error is 32%, which would miss. The 31 on bare oxides and graphite were 18% off, which passes (rev-vdW-DF2 was 29% off, and misses). The 20 prefactors of desorption were 1.5 decades off, mostly too high, which only just passes, but is no better than guessing one value for all. The 16 free-energy barriers to a first reaction on metals were 26% off, mostly too low, which misses (rev-vdW-DF2 was 26% off, mostly too low, and misses). The 14 free-energy barriers to a layer's decomposition on metals were 51% off, mostly too high, which misses, and is no better than guessing one value for all (rev-vdW-DF2 was 50% off, and misses). The worst was four times too high, in a perfect layer that left its fragments no free site, and 3 more layers gave no value. The 10 chances that a precursor reacts at a collision were 4.2 decades off, too high in 8, which misses, and is no better than guessing one value for all (rev-vdW-DF2 was 4.0 decades off, too high in 8, and misses). About half of those references are our estimates from the dose that saturates a face, whereas the calculation is for its best site. The 12 chances that H₂ or CH₄ reacts at a collision with a metal were 1.6 decades off, too high in 12, which passes (rev-vdW-DF2 was 1.0 decades off, too high in 10, and passes). The 43 full layers' densities were 27% off, which misses. On metals the outcome was right for 42 of 43 molecules that react on heating, and 18 of 27 that leave whole, which misses. Another 5 of its slowest cases hadn't ended. No rate was checked for a precursor of Mo, Ru or Hf, on a native oxide, or for any precursor on a layer. The Al₂O₃ slab isn't in its lowest form. The values here count from the slab as it was prepared, unless they say otherwise.", "definitions": "Energies are electronic ones, in eV, with no zero-point term. A binding energy, a top and a reaction energy count from the surface and the molecule apart, and are negative where they lie lower. A reaction's top is its highest saddle, or what stands in for one, and its products may lie higher still. Its barrier is that top above the whole molecule's bound state, as it's given. No barrier was searched between that state and the gas or a path's start, so the desorption barrier is taken as the binding's size. A reaction's values are those of the site where its path was followed, and its product may lie lower at another. A table of the fastest reaction's rates takes each method's own fastest at each temperature. But on a layer each reaction's way in from the gas was followed too, and gives the top where it's the harder step. A layer's loss counts from the intact layer, with any co-reactant apart. It's that of one of the better-held molecules, so a weaker one may go sooner, and the last ones later. A method that has no value for it is given r²SCAN+rVV10's in the fates. Those and the uptakes are a freshly dosed layer's, before any co-reactant. A star marks what is bound to the surface, and ·H a molecule or ligand that has taken up a hydrogen.", "rates": {"about": "Rates are by transition-state theory, from each named method's energies on r²SCAN+rVV10's structures, with a value for each temperature. The spread is the range of the methods' logarithms. rev-vdW-DF2 and optB88-vdW are close kin, so their agreement shows little. Gases are ideal, with their translation, rigid rotation, symmetry number and spin. Calculated vibrations are r²SCAN+rVV10's harmonic ones, of the whole molecule and of the surface's light atoms that it engages. A small imaginary one counts as real, and any under 50 cm⁻¹ is raised to that. Estimated vibrations come from a rule of ours, which turns a gas's rigid motions into soft vibrations and is fitted to calculated ones, so their prefactors are only typical ones. On 919 calculated states, most of them outside that fit, it misses the free energy's thermal part by 12% on average (about 13-fold in a rate at 280 °C), and by far more with bulky ligands, so it's shifted to match a like calculated state where there is one. For a bulky precursor that is bonded or reacting on an insulator's layer, that shift instead comes from fits of ours to how tightly its structure is held, made on about 4,000 calculated states. With each face left out in turn, they miss those states' thermal part by 5% on average (about threefold in a rate at 250 °C). They're less sure in the most crowded states, and at a top that is no saddle. Every site is taken to cover 0.2 nm², to match the calculated one, to ignore its neighbours and to trap each molecule that strikes it while it's empty. Desorption follows from that by detailed balance. “At once” marks a constant over kT/h, about 10¹³ s⁻¹, where this theory fails and no spread is given. A reaction's rate is how fast an unreacted site is converted for good, if that were its only reaction. A product can fall back until its by-product leaves, or until a further step uses it up, which is assumed to take a second. Only the time that a site spends unreacted is counted, so a rate can exceed that step's. A layer's group that leaves as a molecule counts as lost only once it's in the gas. An H atom that splits off an arriving molecule on a metal is assumed not to return. The rate includes the wait for a molecule, so it can't exceed the collisions, and methods that all reach that limit may still differ on the barrier. Tunnelling, other conformers and a weakly bound molecule's free gliding are left out, so the spread isn't the whole error. These are single steps on an ideal face, and not rates of growth.", "celsius": [150, 250, 350], "pressures_Pa": {"precursor": 10, "inhibitor": 100, "co-reactant": 100}}, "surfaces": {"TiN(100)": {"is": "bare TiN(100)", "work_function_eV": {"r²SCAN+rVV10": 2.78}}, "Al₂O₃": {"is": "amorphous Al₂O₃ with 7.2 OH per nm²", "note": "This is one patch of 1.1 nm² of one glass, whose sites differ from each other and from other patches'.", "slab's_band_edges_from_the_vacuum_eV": {"r²SCAN+rVV10": {"highest_filled": -6.72, "lowest_empty": -2.13}, "HSE06-D3(BJ)": {"highest_filled": -7.6, "lowest_empty": -1.92}}}}, "precursor_on_the_clean_surfaces": {"TiN(100)": {"cell": "1.78 nm², 160 atoms before the gas, 3×3 k-points and 540 eV", "doubts": ["Some of these results are doubtful; see the notes after them."], "whole_molecule": {"held_by": "5 bonds between its O and the face's Ti and 1 bond between its Mo and the face's N", "shortest_distances_Å": {"its O to the face's Ti": 1.82, "its Mo to the face's N": 2.14}, "its_most_stretched_bond": "Mo–O, by 144%", "bader_charge_of_the_bound_molecule_e": -1.85, "binding_energy_eV": {"r²SCAN+rVV10": -5.52, "rev-vdW-DF2": -4.64, "optB88-vdW": -5.05, "spread": "0.88 eV (16%)"}, "vibrations": "calculated", "desorption": {"log10_prefactor_per_second_at_250_C": 21.8, "log10_rate_constant_per_second": {"r²SCAN+rVV10": [-43.5, -31.0, -22.6], "rev-vdW-DF2": [-33.0, -22.5, -15.4], "optB88-vdW": [-37.9, -26.5, -18.7], "spread": [10.5, 8.5, 7.2]}}}, "fastest_reaction_by_r²SCAN+rVV10_at_250_C": {"equation": "MoO₂(acac)₂ → C₁₀H₁₃MoO₆* + H*, by C–H scission, on the face's metal atoms", "doubts": ["Some of these results are doubtful; see the notes after them."], "sort": "scission of one of its C–H bonds on the face's metal atoms", "lengths_at_its_top_Å": {"C–H, parting": 1.64}, "bader_charge_of_the_gas's_atoms_at_its_end_e": -2.69, "reaction_energy_eV": {"r²SCAN+rVV10": -5.29, "rev-vdW-DF2": -4.22, "optB88-vdW": -4.7, "spread": "1.07 eV (20%)"}, "vibrations": "calculated and estimated", "log10_prefactor_per_second_at_250_C": 12.2, "notes_on_the_results": {"doubts": ["By r²SCAN+rVV10 at 250 °C its H could return within a second, so its rate holds only if that H is carried off.", "On its path the molecule comes near its periodic image, so the values include that contact."]}}, "other_reactions": [{"equation": "MoO₂(acac)₂ → MoO₂(acac)* + acac*", "doubts": ["Some of these results are doubtful; see the notes after them."], "r²SCAN+rVV10": {"reaction_energy_eV": -5.05}, "notes_on_the_results": {"doubts": ["At 250 °C its product mostly falls back.", "One of its bonds parts where no saddle was located, so its saddle is that of another stage.", "Its saddle is very loose, or another motion's."]}}, {"equation": "MoO₂(acac)₂ → C₁₀H₁₃MoO₆* + H*, by C–H scission, with the H going to the face's N", "doubts": ["Some of these results are doubtful; see the notes after them."], "r²SCAN+rVV10": {"reaction_energy_eV": -4.81}, "notes_on_the_results": {"doubts": ["At 250 °C its product mostly falls back.", "On its path the molecule comes near its periodic image, so the values include that contact."]}}], "notes_on_the_results": {"doubts": ["The bound molecule comes within 2.5 Å of its periodic image, so its energy includes that contact.", "The bound molecule has a bond far longer than in the gas (Mo–O, by 144%), so it's only loosely called whole. Its binding, and the barriers that count from it, are those of a molecule that has already opened or partly come apart."]}}, "Al₂O₃": {"cell": "2.22 nm², 222 atoms before the gas, 1×1 k-points and 540 eV", "doubts": ["Some of these results are doubtful; see the notes after them."], "whole_molecule": {"held_by": "1 bond between its O and the face's Al and 1 hydrogen bond between its O and the face's H", "shortest_distances_Å": {"its O to the face's Al": 1.89, "its O to the face's H": 2.28}, "its_most_stretched_bond": "Mo–O, by 3%", "bader_charge_of_the_bound_molecule_e": -0.01, "binding_energy_eV": {"r²SCAN+rVV10": -2.11, "rev-vdW-DF2": -1.88, "optB88-vdW": -2.26, "HSE06-D3(BJ)": -2.2, "ωB97M-V": -2.09, "spread": "0.38 eV (18%)"}, "vibrations": "calculated", "desorption": {"log10_prefactor_per_second_at_250_C": 20.7, "log10_rate_constant_per_second": {"r²SCAN+rVV10": [-3.1, 1.5, 4.6], "rev-vdW-DF2": [-0.3, 3.7, 6.4], "optB88-vdW": [-4.9, 0.0, 3.3], "HSE06-D3(BJ)": [-4.1, 0.6, 3.8], "ωB97M-V": [-2.9, 1.6, 4.7], "spread": [4.6, 3.7, 3.1]}}}, "fastest_reaction_by_r²SCAN+rVV10_at_250_C": {"equation": "O–H* + MoO₂(acac)₂ → O–MoO₂(acac)* + Hacac", "doubts": ["Its top is the highest structure on the lowest way through all that DFT's search calculated, and may be no true saddle.", "Some of these results are doubtful; see the notes after them."], "sort": "exchange of its acac with the face's O–H", "lengths_at_its_top_Å": {"O–H, parting": 0.98, "H–O, forming": 1.65, "Mo–O, forming": 2.08}, "the_same_with_the_product_settled_to_a_lower_form_which_the_rates_do_not_use_eV": {"r²SCAN+rVV10": -0.96, "rev-vdW-DF2": -0.89, "optB88-vdW": -1.06, "HSE06-D3(BJ)": -1.16, "ωB97M-V": -0.93, "spread": "0.27 eV (28%)"}, "vibrations": "calculated", "log10_prefactor_per_second_at_250_C": 12.7, "notes_on_the_results": {"doubts": ["An approximate top stands in for its transition state, so its rate is rough."]}}, "other_reactions": [{"equation": "O–H* + MoO₂(acac)₂ → O–MoO(OH)(acac)₂*", "doubts": ["Some of these results are doubtful; see the notes after them."], "r²SCAN+rVV10": {"reaction_energy_eV": -1.29}, "notes_on_the_results": {"doubts": ["Its top is a constrained structure, and no saddle.", "At 250 °C its product mostly falls back."]}}, {"equation": "MoO₂(acac)₂ → MoO₂(acac)* + acac* (one of its paths)", "doubts": ["Some of these results are doubtful; see the notes after them."], "r²SCAN+rVV10": {"reaction_energy_eV": -0.62}, "notes_on_the_results": {"doubts": ["It rises to its products, with no saddle.", "At 250 °C its product mostly falls back.", "Another proposed path, which might be lower, came to nothing in DFT."]}}, {"equation": "MoO₂(acac)₂ → MoO₂(acac)* + acac* (one of its paths)", "r²SCAN+rVV10": {"reaction_energy_eV": -1.23}, "notes_on_the_results": {"doubts": ["No path was found."]}}], "notes_on_the_results": {"doubts": ["One of the face's protons moved to, or well towards, another atom under the bound molecule. The binding includes that, and no barrier to it was searched for.", "D3's coefficients for Mo switch near these structures, by a step of about 0.12 eV for each such atom, so HSE06-D3(BJ)'s values are less sure."]}}}, "inhibitor_on_the_clean_surfaces": {"TiN(100)": {"whole_molecule": {"held_by": "1 bond between its N and the face's Ti", "shortest_distances_Å": {"its N to the face's Ti": 2.53}, "its_most_stretched_bond": "Si–N, by 3%", "bader_charge_of_the_bound_molecule_e": -0.07, "binding_energy_eV": {"r²SCAN+rVV10": -1.21, "rev-vdW-DF2": -0.98, "optB88-vdW": -1.16, "spread": "0.23 eV (19%)"}, "vibrations": "calculated", "desorption": {"log10_prefactor_per_second_at_250_C": 19.3, "log10_rate_constant_per_second": {"r²SCAN+rVV10": [6.1, 8.7, 10.4], "rev-vdW-DF2": [8.9, 10.9, 12.2], "optB88-vdW": [6.8, 9.2, 10.8], "spread": [2.8, 2.2, 1.8]}}}, "fastest_reaction_by_r²SCAN+rVV10_at_250_C": {"equation": "SiMe₃(NMe₂) → C₅H₁₄NSi* + H*, by C–H scission, on the face's metal atoms", "doubts": ["Some of these results are doubtful; see the notes after them."], "sort": "scission of one of its C–H bonds on the face's metal atoms", "lengths_at_its_top_Å": {"C–H, parting": 1.67}, "bader_charge_of_the_gas's_atoms_at_its_end_e": -1.1, "vibrations": "calculated", "log10_prefactor_per_second_at_250_C": 12.3, "notes_on_the_results": {"doubts": ["By r²SCAN+rVV10 at 250 °C its H could return within a second, so its rate holds only if that H is carried off."]}}, "other_reactions": [{"equation": "SiMe₃(NMe₂) → C₅H₁₄NSi* + H*, by C–H scission, with the H going to the face's N", "notes_on_the_results": {"doubts": ["At 250 °C its product mostly falls back."]}}, {"equation": "SiMe₃(NMe₂) → SiMe₃* + NMe₂*", "notes_on_the_results": {"doubts": ["At 250 °C its product mostly falls back."]}}]}, "Al₂O₃": {"cell": "1.11 nm², 111 atoms before the gas, 1×1 k-points and 540 eV", "whole_molecule": {"held_by": "1 bond between its N and the face's Al", "shortest_distances_Å": {"its N to the face's Al": 2.11}, "its_most_stretched_bond": "Si–N, by 6%", "bader_charge_of_the_bound_molecule_e": 0.01, "binding_energy_eV": {"r²SCAN+rVV10": -1.18, "rev-vdW-DF2": -1.04, "optB88-vdW": -1.27, "HSE06-D3(BJ)": -1.15, "ωB97M-V": -1.3, "spread": "0.26 eV (22%)"}, "vibrations": "calculated", "desorption": {"log10_prefactor_per_second_at_250_C": 20.1, "log10_rate_constant_per_second": {"r²SCAN+rVV10": [7.9, 10.2, 11.8], "rev-vdW-DF2": [9.6, 11.6, 12.9], "optB88-vdW": [6.8, 9.4, 11.1], "HSE06-D3(BJ)": [8.2, 10.5, 12.0], "ωB97M-V": [6.4, 9.1, 10.8], "spread": [3.2, 2.5, 2.1]}}}, "fastest_reaction_by_r²SCAN+rVV10_at_250_C": {"equation": "O–H* + SiMe₃(NMe₂) → O–SiMe₃* + HNMe₂", "doubts": ["Some of these results are doubtful; see the notes after them."], "sort": "exchange of its NMe₂ with the face's O–H", "lengths_at_its_top_Å": {"O–H, parting": 1.99, "H–N, forming": 1.04, "Si–O, forming": 2.71}, "reaction_energy_with_the_by_product_in_the_gas_eV": {"r²SCAN+rVV10": -1.04, "rev-vdW-DF2": -0.95, "optB88-vdW": -1.1, "HSE06-D3(BJ)": -1.12, "ωB97M-V": -1.07, "spread": "0.17 eV (16%)"}, "desorption_barrier_of_the_by_product_eV": {"r²SCAN+rVV10": 0.86, "rev-vdW-DF2": 0.82, "optB88-vdW": 0.94, "HSE06-D3(BJ)": 0.86, "ωB97M-V": 0.81, "spread": "0.13 eV (15%)"}, "vibrations": "calculated", "log10_prefactor_per_second_at_250_C": 13.1, "notes_on_the_results": {"doubts": ["Its saddle is very loose, or another motion's."]}}, "other_reactions": [{"equation": "SiMe₃(NMe₂) → SiMe₃* + NMe₂*", "notes_on_the_results": {"doubts": ["At 250 °C its product mostly falls back."]}}]}}, "inhibitor_layers": {"TiN(100)": {"form": "a layer of SiC₅H₁₄N from SiMe₃(NMe₂), held by C–Ti and N–Ti bonds (SiMe₃(NMe₂) → SiC₅H₁₄N* + ½ H₂)", "doubts": ["Some of these results are doubtful; see the notes after them."], "molecules_in_the_cell": 4, "molecules_per_nm2": 2.2, "height_Å": 5.5, "bonds_to_the_face": {"C–Ti": {"for_each_molecule": 1.0, "mean_Å": 2.22}, "N–Ti": {"for_each_molecule": 1.0, "mean_Å": 2.41}}, "share_of_the_face_hidden_from_above": 0.92, "widest_opening_from_above_Å": 1.5, "widest_opening_with_one_missing_Å": 5.3, "energy_of_adding_the_first_eV": {"r²SCAN+rVV10": -0.99, "rev-vdW-DF2": -0.67, "optB88-vdW": -0.88, "spread": "0.32 eV (32%)"}, "notes_on_the_results": {"doubts": ["By r²SCAN+rVV10 this form wouldn't be taken up in 100 s at 100 Pa and then stay for a second, between 100 and 300 °C, so the layer may not form.", "The program warned of the cell with 1 molecule (density in vacuum).", "The program warned of the cell with 2 molecules (density in vacuum).", "The program warned of the cell with 3 molecules (density in vacuum).", "The program warned of the cell with 4 molecules (density in vacuum).", "The program warned of the cell with 5 molecules (density in vacuum).", "The program warned of the layer with a hole (density in vacuum)."]}}, "Al₂O₃": {"form": "a layer of SiC₃H₉ from SiMe₃(NMe₂), held by Si–O bonds, in place of some of the face's H (SiMe₃(NMe₂) + H* → SiC₃H₉* + C₂H₇N)", "molecules_in_the_cell": 3, "molecules_per_nm2": 2.7, "height_Å": 3.8, "bonds_to_the_face": {"Si–O": {"for_each_molecule": 1.0, "mean_Å": 1.63}}, "share_of_the_face_hidden_from_above": 0.8, "widest_opening_from_above_Å": 3.7, "widest_opening_with_one_missing_Å": 4.5, "face's_protons_left_in_the_cell": {"O–H": 5}, "energy_of_adding_the_first_eV": {"r²SCAN+rVV10": -1.11, "rev-vdW-DF2": -0.98, "optB88-vdW": -1.13, "HSE06-D3(BJ)": -1.21, "ωB97M-V": -1.12, "spread": "0.23 eV (21%)"}, "loss_by_heat": {"equation": "C₃H₉OSi* + H* → C₃H₁₀OSi", "note": "In r²SCAN+rVV10 its top is crossed far faster than this, and the rate is set by the escape of what leaves.", "reaction_energy_with_the_by_product_adsorbed_eV": {"r²SCAN+rVV10": 0.43, "rev-vdW-DF2": 0.39, "optB88-vdW": 0.38, "HSE06-D3(BJ)": 0.45, "ωB97M-V": 0.38, "spread": "0.07 eV (16%)"}, "reaction_energy_with_the_by_product_in_the_gas_eV": {"r²SCAN+rVV10": 1.61, "rev-vdW-DF2": 1.56, "optB88-vdW": 1.82, "HSE06-D3(BJ)": 1.65, "ωB97M-V": 1.65, "spread": "0.26 eV (16%)"}, "vibrations": "calculated", "log10_rate_per_molecule_per_second": {"r²SCAN+rVV10": [0.8, 4.3, 6.6], "rev-vdW-DF2": [1.3, 4.7, 7.0], "optB88-vdW": [-1.7, 2.3, 5.0], "HSE06-D3(BJ)": [0.3, 3.9, 6.3], "ωB97M-V": [0.2, 3.8, 6.3], "spread": [3.0, 2.4, 2.0]}}, "loss_by_H₂": {"equation": "C₃H₉OSi* + H₂ → C₃H₁₀OSi + H*", "reaction_energy_with_the_by_product_in_the_gas_eV": {"r²SCAN+rVV10": 2.01, "rev-vdW-DF2": 1.84, "optB88-vdW": 2.13, "HSE06-D3(BJ)": 1.99, "ωB97M-V": 2.03, "spread": "0.29 eV (14%)"}, "vibrations": "calculated", "log10_rate_per_molecule_per_second": {"r²SCAN+rVV10": [-19.6, -15.1, -12.1], "rev-vdW-DF2": [-19.2, -14.9, -11.9], "optB88-vdW": [-20.4, -15.8, -12.7], "HSE06-D3(BJ)": [-19.1, -14.8, -11.8], "ωB97M-V": [-21.3, -16.5, -13.3], "spread": [2.2, 1.7, 1.5]}}}}, "precursor_on_a_full_layer": {"TiN(100)": "It wasn't calculated, since this layer isn't shown to stay at any of these temperatures, by any of the methods.", "Al₂O₃": {"note": "These take the layer as given, though r²SCAN+rVV10 doesn't show it to stay at 150 or 250 or 350 °C.", "cell": "1.11 nm², with 147 atoms in the slab and its layer, 1×1 k-points and a cutoff of 540 eV", "doubts": ["Some of these results are doubtful; see the notes after them."], "not_searched": ["The clean face's reaction MoO₂(acac)₂ → MoO₂(acac)* + acac* wasn't searched here.", "The clean face's reaction O–H* + MoO₂(acac)₂ → O–MoO(OH)(acac)₂* wasn't searched here."], "whole_molecule": {"held_by": "hydrogen bonding of its O to the face's H", "shortest_distances_Å": {"its O to the face's H": 2.08}, "height_of_its_Mo_above_the_undisturbed_layer's_highest_heavy_atom_Å": 0.1, "bader_charge_of_the_bound_molecule_e": -0.02, "binding_energy_eV": {"r²SCAN+rVV10": -0.9, "rev-vdW-DF2": -0.76, "optB88-vdW": -1.17, "HSE06-D3(BJ)": -1.0, "ωB97M-V": -0.99, "spread": "0.41 eV (46%)"}, "vibrations": "estimated", "desorption": {"log10_prefactor_per_second_at_250_C": 18.6, "log10_rate_constant_per_second": {"r²SCAN+rVV10": [9.2, 11.0, 12.2], "rev-vdW-DF2": [10.9, 12.4, "at once"], "optB88-vdW": [5.9, 8.4, 10.0], "HSE06-D3(BJ)": [7.9, 10.0, 11.4], "ωB97M-V": [8.1, 10.1, 11.5], "spread": [5.0, 4.0, null]}}}, "other_reactions": [{"equation": "O–[C₃H₉Si]* + MoO₂(acac)₂ → O–MoO(acac)₂(O[C₃H₉Si])*, where the inhibitor's group is in square brackets", "r²SCAN+rVV10": {"reaction_energy_eV": 0.16}, "notes_on_the_results": {"doubts": ["At 250 °C its product mostly falls back."]}}], "notes_on_the_results": {"doubts": ["D3's coefficients for Mo switch near these structures, by a step of about 0.13 eV for each such atom, so HSE06-D3(BJ)'s values are less sure."]}}}, "precursor_on_a_layer_with_one_molecule_missing": {"TiN(100)": "It wasn't calculated, since this layer isn't shown to stay at any of these temperatures, by any of the methods.", "Al₂O₃": {"note": "These take the layer as given, though r²SCAN+rVV10 doesn't show it to stay at 150 or 250 or 350 °C.", "cell": "1.11 nm², with 135 atoms in the slab and its layer, 1×1 k-points and a cutoff of 540 eV", "doubts": ["Some of these results are doubtful; see the notes after them."], "not_searched": ["The clean face's reaction MoO₂(acac)₂ → MoO₂(acac)* + acac* wasn't searched here.", "The clean face's reaction O–H* + MoO₂(acac)₂ → O–MoO(OH)(acac)₂* wasn't searched here."], "whole_molecule": {"held_by": "bonding of its O to the face's Al", "shortest_distances_Å": {"its O to the face's Al": 1.96}, "height_of_its_Mo_above_the_undisturbed_layer's_highest_heavy_atom_Å": -1.6, "bader_charge_of_the_bound_molecule_e": -0.04, "binding_energy_eV": {"r²SCAN+rVV10": -1.57, "rev-vdW-DF2": -1.32, "optB88-vdW": -1.83, "HSE06-D3(BJ)": -1.64, "ωB97M-V": -1.62, "spread": "0.51 eV (32%)"}, "vibrations": "estimated", "desorption": {"log10_prefactor_per_second_at_250_C": 20.9, "log10_rate_constant_per_second": {"r²SCAN+rVV10": [3.4, 6.8, 9.0], "rev-vdW-DF2": [6.3, 9.1, 11.0], "optB88-vdW": [0.3, 4.3, 6.9], "HSE06-D3(BJ)": [2.6, 6.1, 8.4], "ωB97M-V": [2.8, 6.3, 8.6], "spread": [6.0, 4.8, 4.1]}}}, "fastest_reaction_by_r²SCAN+rVV10_at_250_C": {"equation": "O–H* + MoO₂(acac)₂ → O–MoO₂(acac)* + Hacac", "sort": "exchange of its acac with the face's O–H", "lengths_at_its_top_Å": {"O–H, parting": 0.96, "H–O, forming": 2.58, "Mo–O, forming": 2.75}, "reaction_energy_with_the_by_product_in_the_gas_eV": {"r²SCAN+rVV10": -0.77, "rev-vdW-DF2": -0.74, "optB88-vdW": -0.91, "HSE06-D3(BJ)": -1.03, "ωB97M-V": -0.72, "spread": "0.31 eV (40%)"}, "desorption_barrier_of_the_by_product_eV": {"r²SCAN+rVV10": 0.77, "rev-vdW-DF2": 0.74, "optB88-vdW": 1.04, "HSE06-D3(BJ)": 0.83, "ωB97M-V": 0.84, "spread": "0.30 eV (39%)"}, "vibrations": "calculated and estimated", "log10_prefactor_per_second_at_250_C": 13.2}, "other_reactions": [{"equation": "O–[C₃H₉Si]* + MoO₂(acac)₂ → O–MoO(acac)₂(O[C₃H₉Si])*, where the inhibitor's group is in square brackets", "doubts": ["Some of these results are doubtful; see the notes after them."], "r²SCAN+rVV10": {"reaction_energy_eV": -1.12}, "notes_on_the_results": {"doubts": ["Its saddle wasn't followed down to the reactants and the products.", "Other bonds changed too, or an inhibitor was pushed up, and the energies include that."]}}], "notes_on_the_results": {"doubts": ["The bound precursor comes within 2.2 Å of its periodic image, so its energy includes that contact.", "D3's coefficients for Mo switch near these structures, by a step of about 0.14 eV for each such atom, so HSE06-D3(BJ)'s values are less sure."]}}}, "run_times": {"about": "Measured hours of all the calculations that this pair draws on, most of which other records share. A card is a GPU.", "programs": ["dft", "dft", "PET-MAD-S 1.6.0", "dft-python", "simple-dftd3 1.7"], "r²SCAN+rVV10": {"core_hours": 4977.73}, "rev-vdW-DF2": {"core_hours": 223.45}, "optB88-vdW": {"core_hours": 197.37}, "HSE06-D3(BJ)": {"core_hours": 91.92, "card_hours": 0.12}, "ωB97M-V": {"core_hours": 409.9, "card_hours": 0.21}, "searches, and other runs": {"core_hours": 1575.83, "card_hours": 0.51}}}